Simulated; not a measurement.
{"material": "amorphous Al₉₄Te₆ oxide", "family": "optical oxide films and glasses", "design": {"base": "Al", "second": "Te", "second_percent": 6, "third": null, "third_percent": 0, "fourth": null, "fourth_percent": 0}, "nominal_atomic_percent": {"Al": 37.15, "O": 60.47, "Te": 2.37}, "method": "The learned potential PET-MAD-S 1.6 cooled 6 melts of about 100 atoms (starting temperature 3100 to 3400 K) at 69 to 75 K/ps, with its pressure corrected to DFT's, to 45% of their starting temperature, and then to 300 K in a few ps. r²SCAN+rVV10 then relaxed each glass's atoms and volume at 0 K. Springs kept the hot anions from pairing. So fast a quench leaves more disorder than a real glass has, and the composition may really crystallise or unmix. VASP then calculated the cells in r²SCAN+rVV10 at one k-point, without spin. A cell counts as relaxed if no force is over 0.15 eV/Å. A learned potential proposes how the ions follow a strain or a field, and directions in which it slides are pinned. That can leave one cell's modulus a fifth too high. The moduli are Voigt's averages, an upper bound. Neighbours are counted within 1.32 times the cation's usual distance to its three nearest anions, and their means are over the cations. The mean bond length averages each kind of bond's median. The formation energy is from the elements' crystals and molecules, whose runs had their own cutoff and k-meshes, with no correction. The electrons' responses are plain r²SCAN's. The spectrum is of independent electrons on a finer mesh, with the empty bands raised by HSE06's shift. Tauc's line is fitted where α is 30,000 to 100,000 per cm, and no gap is given where it ends well below the cells' lowest transitions. The index is at 633 nm, from ε∞ in a finite field, with that spectrum's dispersion.", "check_against_measurements": {"summary": "Against measurements on dense films and bulk glasses of oxides and oxynitrides, this method's mean error, and its root-mean-square error in a change, were: density 1% low and 5% (45 cases); Young's modulus 18% low and 21% (29 cases); index 1% high and 3% (34 cases); dielectric constant κ 3% low and 37% (76 cases); Tauc gap 13% low and 23% (31 cases, and 1 with no value). Over amorphous materials of all sorts, they were 1% high and 2% for 50 bond lengths, and 1% high and 13% for 53 coordination numbers. No formation energy or thermal conductivity was compared.", "properties": {"density": {"bar": "met", "least_change_taken_as_resolved": "12%"}, "Young's modulus": {"bar": "missed, with an error in a change of 21% (23% among films), against a bar of 11% and 64% for predicting no change", "least_change_taken_as_resolved": "26%"}, "refractive index": {"bar": "missed, with an error in a change of 4.1% among films, against a bar of 3.5% and 19% for predicting no change", "least_change_taken_as_resolved": "7%"}, "dielectric constant κ": {"bar": "missed, with an error in a change of 37% (45% among films), against a bar of 15% and 90% for predicting no change", "least_change_taken_as_resolved": "57%"}, "Tauc gap": {"bar": "missed, with an error in a change of 23%, against a bar of 9% and 39% for predicting no change", "least_change_taken_as_resolved": "26%"}, "mean bond length": {"bar": "missed, with an error in a change of 2.7% among films, against a bar of 2% and 22% for predicting no change", "least_change_taken_as_resolved": "4%"}, "mean coordination number": {"bar": "missed, with an error in a change of 13% (15% among films), against a bar of 10% and 69% for predicting no change", "least_change_taken_as_resolved": "17%"}}}, "density_g_per_cm3": {"mean": 3.442, "standard_error": 0.008, "cells": 6}, "youngs_modulus_gpa": {"mean": 157.813, "standard_error": 5.651, "cells": 6}, "refractive_index": {"mean": 1.73, "standard_error": 0.004, "cells": 4}, "static_dielectric_constant": {"mean": 9.524, "standard_error": 0.441, "cells": 4}, "tauc_gap_ev": {"mean": 5.243, "standard_error": 0.587, "cells": 4}, "mean_coordination": {"mean": 4.588, "standard_error": 0.046, "cells": 6}, "mean_bond_length_angstrom": {"mean": 1.823, "standard_error": 0.004, "cells": 6}, "formation_energy_ev_per_atom": {"mean": -3.073, "standard_error": 0.016, "cells": 6}, "reuss_lower_bound_on_youngs_modulus_gpa": 150.804, "neighbours": {"Al": {"O": {"number": 4.616, "median_distance_angstrom": 1.815}}, "O": {"Al": {"number": 2.841, "median_distance_angstrom": 1.815}, "Te": {"number": 0.159, "median_distance_angstrom": 1.97}}, "Te": {"O": {"number": 4.143, "median_distance_angstrom": 1.97}}}, "spectrum": {"note": "Near and below the gap it includes the defect states that so fast a quench leaves.", "photon_energy_ev": [4.2, 4.7, 5.2, 5.7, 6.2, 6.7, 7.2, 7.7, 8.2], "epsilon_2": [0.002, 0.008, 0.053, 0.212, 0.752, 0.998, 1.219, 1.319, 1.274]}, "notes_on_the_results": {"remarks": ["HSE06's highest filled and lowest empty levels at Γ, which may be a defect's, lie 5.24, 4.25, 4.59, 5.44 eV apart in the cells. It puts the six levels on each side of the gap 1.10 eV further apart, on average, than r²SCAN does.", "Tauc's line is fitted to the cells' mean r²SCAN spectrum of independent electrons, raised by that much, where α is 30,000 to 100,000 cm⁻¹. α first reaches 10,000 cm⁻¹ at 5.30 eV and 100,000 cm⁻¹ at 6.10 eV.", "The cells' own indices are 1.722, 1.740, 1.734, 1.726, and those cells' mean density is 3.437 g/cm³."]}, "run_times": ["melt and quench on the learned potential PET-MAD-S 1.6 (with VASP's single points, to correct its pressure), 6 runs (99 to 101 atoms): 6,339 to 8,358 s each on 4 vCPUs (AMD EPYC).", "r²SCAN+rVV10 relaxation in VASP, 6 runs (99 to 101 atoms): 328 to 1,816 s each on 16 vCPUs (AMD EPYC).", "r²SCAN response to a field in VASP, 4 runs (99 to 101 atoms): 599 to 910 s each on 16 vCPUs (AMD EPYC).", "r²SCAN+rVV10 force constants in VASP, 4 runs (99 to 101 atoms): 339 to 673 s each on 16 vCPUs (AMD EPYC).", "r²SCAN+rVV10 elastic constants in VASP, 6 runs (99 to 101 atoms): 600 to 800 s each on 16 vCPUs (AMD EPYC).", "HSE06 levels in VASP, 4 runs (99 to 101 atoms): 74 to 117 s each on 16 vCPUs (AMD EPYC, Intel Xeon).", "r²SCAN optical spectrum in VASP, 4 runs (99 to 101 atoms): 341 to 691 s each on 16 vCPUs (AMD EPYC)."]}